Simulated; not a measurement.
{"formula": "Cs3RbZn2Ge2", "space_group": "Pm", "property": "Bader charges", "method": {"name": "r²SCAN, with Bader's analysis of the density", "program": "our DFT code", "known_error": "In our tests on over 100 crystals, our DFT code's and VASP's mean charges of an element differed by 0.01 e in the median, and by about 0.3 e at most, in perchlorates, where our DFT code's match a calculation with all the electrons."}, "notes": ["A Bader charge is not an oxidation state: in a salt it's usually smaller, and in an alloy it also counts how the atoms share the space.", "Our own script averages the atoms' charges, and gives any maximum of the density on a bond between two like atoms of a non-metal or metalloid to those atoms."], "caution": "The crystal's structure or ground state is in some doubt; see the notes after the results.", "values": {"mean_charges_e": {"Cs": 0.66, "Rb": 0.71, "Zn": -0.17, "Ge": -1.18}, "mean_basin_volumes_Å3": {"Cs": 41.2, "Rb": 32.3, "Zn": 28.0, "Ge": 45.0}}, "structure": {"cell": {"a": 6.683, "b": 6.602, "c": 7.341, "beta": 111.3}, "sites": [["Cs", "1a", 0, 0, 0], ["Cs", "1a", 0.3478, 0, 0.6804], ["Cs", "1b", 0.0904, 0.5, 0.3453], ["Rb", "1b", 0.7515, 0.5, 0.6661], ["Zn", "2c", 0.5458, 0.249, 0.1774], ["Ge", "1a", 0.7452, 0, 0.4086], ["Ge", "1b", 0.36, 0.5, 0.9398]], "relaxed_in": "r²SCAN", "starting_structure": "a calculated one from the Open Quantum Materials Database"}, "ground_state": {"method": "r²SCAN", "program": "our DFT code", "energy_above_hull_meV_per_atom": 1, "magnetic_order": "none"}, "notes_on_the_results": {"notes": ["The remaining notes are on the crystal's structure and ground state.", "The crystal's relaxation moved far from the starting structure.", "At its size, the gap in r²SCAN is typically 20 to 40% too narrow, by our tests, and can be under half the real one."]}, "run_times": {"this_property": ["Our DFT code, r²SCAN single point with Bader charges (8 atoms, 120 k-points): 63 s on 4 vCPUs (Intel Xeon)."]}}